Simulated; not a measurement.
{"formula": "NaClO4·2H2O", "space_group": "P-1", "property": "Seebeck coefficient against doping and temperature", "of": {"carriers": "electrons"}, "method": {"name": "Boltzmann equation at a constant relaxation time, on HSE06's bands with spin–orbit coupling, as our own script fitted them to its levels and r²SCAN's", "program": "The DFT code and BoltzTraP2 26.3.1", "known_error": "In our only tests with gaps over 1 eV in r²SCAN, on three oxides and TiCoSb, whose gaps reach 2.2 eV, it fell short of all 14 measured coefficients, typically by a third."}, "notes": ["BoltzTraP2 interpolated the bands from 179 k-points that symmetry leaves distinct, and misses further points near the edges by about 1 meV.", "Each mass is that of one parabolic band with as many electrons and the same conductivity or Seebeck coefficient.", "The values without an axis are for grains of all orientations side by side. In so low a symmetry the axes are the conductivity's principal ones, which are found anew at each doping and temperature.", "While one sign of carrier conducts, the coefficient depends on how the relaxation time changes with energy, and not on its length. The second set of values has scattering in proportion to the density of states, which in doped crystals missed measurements by more, nearly always falling short, and sometimes had the wrong sign.", "The highest power factor is sought among the dopings of 10¹⁷ to 10²¹ per cm³ that give the coefficient the carriers' own sign, and leave the Fermi level within 0.5 eV of the gap.", "Doping only moves the Fermi level in the static crystal's bands, which is crude at 10²¹ per cm³. Phonon drag and polarons are left out, and whether the crystal can be so doped or so heated isn't calculated.", "The remaining notes are on the crystal's structure and ground state.", "The gap in r²SCAN+rVV10 is typically 20 to 30% too narrow, by our tests."], "caution": "Some of these results are doubtful; see the notes after them.", "structure": {"cell": {"a": 6.012, "b": 6.895, "c": 7.399, "alpha": 63.9, "beta": 84.4, "gamma": 68.81}, "sites": [["Na", "2i", 0.2067, 0.1092, 0.0121], ["H", "2i", 0.1463, 0.6947, 0.3107], ["H", "2i", 0.2711, 0.6107, 0.1544], ["H", "2i", 0.4523, 0.1743, 0.6405], ["H", "2i", 0.4478, 0.929, 0.7257], ["Cl", "2i", 0.2218, 0.6451, 0.7242], ["O", "2i", 0.0303, 0.8432, 0.7263], ["O", "2i", 0.1612, 0.7465, 0.1664], ["O", "2i", 0.1542, 0.5675, 0.5929], ["O", "2i", 0.2816, 0.4581, 0.9269], ["O", "2i", 0.4335, 0.7068, 0.6528], ["O", "2i", 0.4529, 0.0439, 0.7661]], "relaxed_in": "r²SCAN+rVV10", "starting_structure": "a calculated one from the Materials Project"}, "values": {"net_doping_per_cm3": [1e+18, 1e+19, 1e+20, 1e+21], "seebeck_coefficient_microvolt_per_K": {"300 K": [-421, -229, -77, null], "600 K": [-511, -315, -137, null], "900 K": [-564, -367, -180, null]}, "seebeck_coefficient_with_scattering_by_density_of_states_microvolt_per_K": {"300 K": [-371, -185, -52, null], "600 K": [-463, -269, -100, null], "900 K": [-515, -319, -138, null]}, "seebeck_coefficient_by_axis_microvolt_per_K": {"best conducting": {"300 K": [-421, -229, -77, null], "600 K": [-511, -315, -137, null], "900 K": [-564, -367, -180, null]}, "second": {"300 K": [-421, -229, -77, null], "600 K": [-511, -315, -137, null], "900 K": [-564, -367, -181, null]}, "third": {"300 K": [-421, -229, -77, null], "600 K": [-511, -315, -136, null], "900 K": [-564, -366, -180, null]}}, "conductivity_over_relaxation_time_1e18_per_ohm_m_s": {"300 K": [0.049, 0.49, 4.8, null], "600 K": [0.048, 0.48, 4.7, null], "900 K": [0.047, 0.47, 4.6, null]}, "conductivity_over_relaxation_time_by_axis_1e18_per_ohm_m_s": {"best conducting": {"300 K": [0.051, 0.5, 4.9, null], "600 K": [0.05, 0.5, 4.9, null], "900 K": [0.049, 0.48, 4.8, null]}, "second": {"300 K": [0.05, 0.5, 4.9, null], "600 K": [0.049, 0.49, 4.8, null], "900 K": [0.048, 0.48, 4.7, null]}, "third": {"300 K": [0.046, 0.46, 4.5, null], "600 K": [0.045, 0.45, 4.4, null], "900 K": [0.044, 0.44, 4.3, null]}}, "fermi_level_above_the_conduction_band_bottom_eV": {"300 K": [-0.06, 0.01, 0.13, null], "600 K": [-0.18, -0.05, 0.12, null], "900 K": [-0.31, -0.13, 0.09, null]}, "conductivity_mass_in_electron_masses": {"300 K": [0.58, 0.58, 0.59, null], "600 K": [0.59, 0.59, 0.6, null], "900 K": [0.6, 0.6, 0.61, null]}, "seebeck_mass_in_electron_masses": {"300 K": [0.57, 0.57, 0.58, null], "600 K": [0.57, 0.57, 0.58, null], "900 K": [0.58, 0.58, 0.58, null]}, "highest_power_factor_over_relaxation_time_1e10_W_per_m_K2_s": {"300 K": 3.2, "600 K": 8.8, "900 K": 16}, "doping_at_that_power_factor_per_cm3": {"300 K": 4e+19, "600 K": 1e+20, "900 K": 2e+20}, "seebeck_coefficient_at_that_power_factor_microvolt_per_K": {"300 K": -131, "600 K": -134, "900 K": -135}, "gap_of_these_bands_eV": 7.58}, "ground_state": {"method": "r²SCAN+rVV10", "program": "dft", "energy_above_hull_meV_per_atom": 32, "magnetic_order": "none"}, "notes_on_the_results": {"notes": ["The bands are r²SCAN's, corrected by a fit to HSE06's own levels at 40 k-points. Near the edges the fit misses a point that is left out of it by about 2 meV, on average.", "The bands have a gap of 7.58 eV, against a gap of 6.32 eV in r²SCAN with spin–orbit coupling.", "Within 0.3 eV of their bottom, the conduction bands have minima at Γ (one valley).", "A null Seebeck coefficient at one doping is where the Fermi level would lie over 0.5 eV beyond the gap, which wasn't calculated."]}, "run_times": {"this_property": ["r²SCAN single point (24 atoms, 48 k-points): 15 s on 4 vCPUs (AMD EPYC).", "r²SCAN single point (24 atoms, 150 k-points): 11 s on 16 vCPUs (AMD EPYC).", "r²SCAN single point with band energies, 2 runs (24 atoms, 48 k-points): 6 s (bands at 15 k-points) and 9 s (bands at 155 k-points) on 16 vCPUs (AMD EPYC).", "r²SCAN+SOC single point with band energies, 5 runs (24 atoms, 48 k-points): from 12 s (bands at 7 k-points) to 30 s (bands at 111 k-points) on 16 vCPUs, summing to 1.8 min.", "Gaussian-process model of a hybrid's correction to the bands, 3 runs: 1 to 2 s each on 4 vCPUs, summing to 5 s.", "HSE06+SOC single point with band energies, 2 runs (24 atoms, 18 k-points, light settings): 1.7 min (bands at 18 k-points) and 2.0 min (bands at 12 k-points) on 16 vCPUs.", "BoltzTraP2, band interpolation and Boltzmann transport (24 atoms, 11 bands, 179 irreducible k-points): 6 s on 4 vCPUs (Intel Xeon).", "BoltzTraP2, band interpolation and search for valleys (24 atoms, 11 bands, 179 irreducible k-points): 3 s on 4 vCPUs (Intel Xeon).", "Together these used 97 vCPU-minutes."]}}